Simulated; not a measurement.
{"subject": "Diffusion of Nb along the Σ5 (310)[001] symmetric tilt boundary of Ir (fcc)", "series": ["Solutes and the host's own atoms diffusing along the Σ5 (310)[001] symmetric tilt boundary of Ir (fcc), in which the moving element changes", "Diffusion of Nb along grain boundaries of Ir (fcc), in which the boundary changes", "Diffusion of Nb along the Σ5 (310)[001] symmetric tilt boundary of metals, in which the host changes"], "method": "Plane-wave PAW r²SCAN, at a cutoff of 570 eV, with no spin–orbit coupling, zero-point energy, tunnelling or entropy. The periodic cell has 176 sites and one defect, 9.8 Å from its images. Its size is fixed, as are the atoms at its second boundary, 13.8 Å away. The perfect crystal's cell has 108 sites, and meshes that are about as dense. A learned potential proposed the defect's forms and the hops between them, some of several atoms at once, within about 4.5 Å of the boundary. An optimiser of ours then relaxed on r²SCAN's forces the forms that might be lowest, and the forms and saddles of the lowest routes, aiming at 0.03 eV/Å, on 4 k-points and with a Gaussian smearing of 0.25 eV. Those runs had no spin. It passed by those of the host's hops that the potential, corrected by the case's DFT results, put about 0.3 eV or more under their route's top. Hops in which atoms pass from site to site in a ring round the cell were left out. Each relaxed hop was traced from end to end, in steps that move no atom by more than about 1 Å, so a short one may have no points but its ends and its top. No frequencies were calculated. Each energy is a single point on 23 k-points, with a search for lower electronic states, extrapolated from a smearing of 0.15 eV. There the program solves a few k-points and interpolates to the rest, and the search's trials take a coarser mesh. The other methods are such single points on r²SCAN's deciding structures, on 23 k-points, scaled to their own volume of Ir: PBEsol (330 eV, lengths × 0.9959) and RPBE (330 eV, lengths × 1.011). Lengths, charges and moments are r²SCAN's. A route is a chain of hops that carries Nb on without end, at least partly along the named direction, and its migration barrier is its highest point over that defect's lowest form. A guest and its vacancy or extra atom travel together, within about half the cell's width, so routes on which they part are left out. Each activation energy counts from the lowest state in its own cell, so where the boundary binds the mover it can have a higher one than the crystal and still carry more. An activation energy adds the cost of forming that defect from the lowest state of Nb in the same cell, with the host's atoms taken from or given to the perfect crystal.", "known_errors": "In random cases without a gap, a second search, twice as hard and on another potential, changed the easiest direction's value by 0.03 eV on average (2% of the mean value), and by over 0.1 eV in 4 of 32, and the other direction's by 0.02 eV on average (1% of the mean value), and by over 0.1 eV in 3 of 32. In tests, mostly of metals' grain boundaries, a new search in a cell of about twice the area changed the easiest direction's value by 0.15 eV on average (8% of the mean value), and by over 0.1 eV in 7 of 12, and the other direction's by 0.13 eV on average (6% of the mean value), and by over 0.1 eV in 3 of 11. One ordered boundary or interface at 0 K isn't a real one, which is more disordered and has many routes.", "lab_check": "This sort missed its lab check, of activation energies in metals. Differences between guests in one metal were off by 0.41 eV, or 148% of their measured size. Differences between metals' self-diffusion were off by 0.50 eV, or 54% of their measured size. Most guests' measurements are of the triple product, which includes segregation, and were compared with the route's top over the guest in the perfect crystal. The median of three of our higher-energy boundaries stood for a polycrystal. Each was taken in its easiest direction, though a real polycrystal needs the harder ones too.", "clean_boundary": {"method": "r²SCAN", "crystal": "fcc", "sigma": 5, "disorientation_deg": 36.87, "energy_J_m2": 1.66, "excess_volume_A": 0.41, "work_of_separation_J_m2": 5.01, "roomiest_hole_radius_A": 2.13, "roomiest_hole_radius_in_the_bulk_A": 1.92, "repeat_in_coincidence_cells": 1, "found_by": "A search of 1,660 trials on interatomic potentials, ranked by the learned PET-MAD, varied the grains' slide, the boundary's number of atoms and its repeat, at the crystal's composition. r²SCAN relaxed the lowest candidates, and this is the lowest of those that ended soundly, or the simplest that ties with it."}, "in_the_perfect_crystal": [{"defect": "Nb on a site", "searched": {"PET-MAD": {"starts": 5, "forms": 1}, "r²SCAN": {"forms": 1}}, "forms": [{"form": "A", "Nb": {"neighbours_A": {"Ir": [2.72, 2.72, 2.72, 2.72, 2.72, 2.72, 2.72, 2.72, 2.72, 2.72, 2.72, 2.72]}, "next_atom_beyond_those_A": 3.84, "Voronoi_volume_A3": 14.2, "from_the_nearest_Ir_site_A": 0.0, "Bader_charge_e": 1.64}, "over_the_lowest_form_eV": {"r²SCAN": 0.0}}], "lowest_form_over_the_lowest_state_of_Nb_here_eV": {"r²SCAN": 0.0, "PBEsol": 0.0, "RPBE": 0.0}}, {"defect": "Nb in place of Ir, with one Ir vacancy", "searched": {"PET-MAD": {"starts": 20, "forms": 5, "paths": 14}, "r²SCAN": {"forms": 3, "paths": 2, "further_tops_looked_at": 2}}, "forms": [{"form": "A", "Nb": {"neighbours_A": {"Ir": [2.7, 2.7, 2.7, 2.7, 2.72, 2.72, 2.73, 2.74, 2.74, 2.74, 2.74, 2.78]}, "next_atom_beyond_those_A": 3.81, "Voronoi_volume_A3": 14.3, "from_the_nearest_Ir_site_A": 0.05, "Bader_charge_e": 1.65}, "emptiest_Ir_site_before_it_was_emptied": {"neighbours_A": {"Ir": [2.72, 2.72, 2.72, 2.72, 2.72, 2.72, 2.72, 2.72, 2.72, 2.72, 2.72, 2.72]}, "next_atom_beyond_those_A": 3.84, "Voronoi_volume_A3": 14.2}, "nearest_atom_to_that_site_now_A": 2.66, "Nb_to_that_A": 5.39, "over_the_lowest_form_eV": {"r²SCAN": 0.0}}, {"form": "B", "Nb": {"neighbours_A": {"Ir": [2.67, 2.67, 2.67, 2.67, 2.71, 2.71, 2.77, 2.77, 2.77, 2.77, 2.79]}, "next_atom_beyond_those_A": 3.73, "Voronoi_volume_A3": 15.5, "from_the_nearest_Ir_site_A": 0.1, "Bader_charge_e": 1.64}, "emptiest_Ir_site_before_it_was_emptied": {"neighbours_A": {"Ir": [2.72, 2.72, 2.72, 2.72, 2.72, 2.72, 2.72, 2.72, 2.72, 2.72, 2.72, 2.72]}, "next_atom_beyond_those_A": 3.84, "Voronoi_volume_A3": 14.2}, "nearest_atom_to_that_site_now_A": 2.62, "Nb_to_that_A": 2.62, "over_the_lowest_form_eV": {"r²SCAN": 0.23}}, {"form": "C", "Nb": {"neighbours_A": {"Ir": [2.72, 2.72, 2.72, 2.72, 2.72, 2.72, 2.72, 2.72, 2.72, 2.72, 2.74, 2.74]}, "next_atom_beyond_those_A": 3.84, "Voronoi_volume_A3": 14.3, "from_the_nearest_Ir_site_A": 0.0, "Bader_charge_e": 1.63}, "emptiest_Ir_site_before_it_was_emptied": {"neighbours_A": {"Ir": [2.72, 2.72, 2.72, 2.72, 2.72, 2.72, 2.72, 2.72, 2.72, 2.72, 2.72, 2.72]}, "next_atom_beyond_those_A": 3.84, "Voronoi_volume_A3": 14.2}, "nearest_atom_to_that_site_now_A": 2.67, "Nb_to_that_A": 4.71, "over_the_lowest_form_eV": {"r²SCAN": 0.23}}], "lowest_form_over_the_lowest_state_of_Nb_here_eV": {"r²SCAN": 1.54, "PBEsol": 1.79, "RPBE": 1.47}, "main_hops": [{"hop": 1, "between_forms": ["B", "B"], "atoms_that_move_A": [["Nb", 2.51]], "Nb_at_the_top": {"neighbours_A": {"Ir": [2.48, 2.48, 2.49, 2.49, 2.96, 2.96, 2.96, 2.96]}, "next_atom_beyond_those_A": 3.57, "Voronoi_volume_A3": 17.9, "Bader_charge_e": 1.65}, "top_over_its_two_ends_eV": {"r²SCAN": [2.2, 2.2]}, "top_over_the_lowest_form_eV": {"r²SCAN": 2.43}}, {"hop": 2, "between_forms": ["B", "C"], "atoms_that_move_A": [["Ir", 2.65]], "Ir_at_the_top": {"neighbours_A": {"Ir": [2.48, 2.49, 2.49, 2.51, 2.86, 2.91, 2.92, 2.97]}, "next_atom_beyond_those_A": 3.52, "Voronoi_volume_A3": 17.8, "Bader_charge_e": 0.06}, "top_over_its_two_ends_eV": {"r²SCAN": [2.59, 2.58]}, "top_over_the_lowest_form_eV": {"r²SCAN": 2.81}}], "lowest_route_in_any_direction": {"hops_in_a_repeat": 7, "repeat_A": 2.72, "highest_hop": 2, "migration_barrier_eV": {"r²SCAN": 2.81, "PBEsol": 2.93, "RPBE": 2.63}}}, {"defect": "Nb as an interstitial, or on a site beside an interstitial Ir atom", "not_calculated": "The learned potential put this defect's forms, and any routes that it found, over 1 eV above another's."}], "at_the_boundary": [{"defect": "Nb on a site", "searched": {"PET-MAD": {"starts": 23, "forms": 7}, "r²SCAN": {"forms": 1}}, "forms": [{"form": "A", "Nb": {"height_A": 0.81, "neighbours_A": {"Ir": [2.73, 2.74, 2.77, 2.77, 2.78, 2.85, 2.85, 2.91, 2.91, 2.99, 3.17, 3.39, 3.4]}, "next_atom_beyond_those_A": 3.43, "Voronoi_volume_A3": 17.3, "from_the_nearest_Ir_site_A": 0.32, "Bader_charge_e": 1.64}, "over_the_lowest_form_eV": {"r²SCAN": 0.0}}], "lowest_form_over_the_lowest_state_of_Nb_here_eV": {"r²SCAN": 0.0, "PBEsol": 0.0, "RPBE": 0.0}}, {"defect": "Nb in place of Ir, with one Ir vacancy", "searched": {"PET-MAD": {"starts": 169, "forms": 214, "paths": 1008}, "r²SCAN": {"forms": 13, "paths": 7, "further_tops_looked_at": 6}}, "forms": [{"form": "A", "Nb": {"height_A": 0.7, "neighbours_A": {"Ir": [2.68, 2.7, 2.75, 2.79, 2.8, 2.89, 2.91, 3.01, 3.09, 3.13, 3.19, 3.2, 3.22, 3.23]}, "next_atom_beyond_those_A": 3.83, "Voronoi_volume_A3": 17.5, "from_the_nearest_Ir_site_A": 0.49, "Bader_charge_e": 1.64}, "emptiest_Ir_site_before_it_was_emptied": {"height_A": 4.19, "neighbours_A": {"Ir": [2.68, 2.7, 2.7, 2.7, 2.7, 2.7, 2.71, 2.72, 2.72, 2.73, 2.75, 2.75]}, "next_atom_beyond_those_A": 3.76, "Voronoi_volume_A3": 14.1}, "nearest_atom_to_that_site_now_A": 2.58, "Nb_to_that_A": 5.2, "over_the_lowest_form_eV": {"r²SCAN": 0.0}}, {"form": "B", "Nb": {"height_A": 0.86, "neighbours_A": {"Ir": [2.7, 2.74, 2.78, 2.78, 2.8, 2.8, 2.87, 2.87, 2.88, 3.15, 3.38]}, "next_atom_beyond_those_A": 3.48, "Voronoi_volume_A3": 17.9, "from_the_nearest_Ir_site_A": 0.25, "Bader_charge_e": 1.62}, "emptiest_Ir_site_before_it_was_emptied": {"height_A": 1.81, "neighbours_A": {"Ir": [2.5, 2.64, 2.65, 2.65, 2.67, 2.68, 2.71, 2.71, 2.74, 2.74]}, "next_atom_beyond_those_A": 3.69, "Voronoi_volume_A3": 14.9}, "nearest_atom_to_that_site_now_A": 2.31, "Nb_to_that_A": 2.82, "over_the_lowest_form_eV": {"r²SCAN": 0.36}}, {"form": "C", "Nb": {"height_A": 0.73, "neighbours_A": {"Ir": [2.68, 2.72, 2.79, 2.82, 2.83, 2.85, 2.99, 2.99, 3.0, 3.02, 3.24]}, "next_atom_beyond_those_A": 3.45, "Voronoi_volume_A3": 18.4, "from_the_nearest_Ir_site_A": 0.4, "Bader_charge_e": 1.63}, "emptiest_Ir_site_before_it_was_emptied": {"height_A": 0.59, "neighbours_A": {"Ir": [2.5, 2.63, 2.63, 2.64, 2.66, 2.77, 2.77, 2.78, 2.78]}, "next_atom_beyond_those_A": 3.26, "Voronoi_volume_A3": 15.4}, "nearest_atom_to_that_site_now_A": 2.34, "Nb_to_that_A": 2.51, "over_the_lowest_form_eV": {"r²SCAN": 0.61}}, {"form": "D", "Nb": {"height_A": 1.68, "neighbours_A": {"Ir": [2.46, 2.66, 2.66, 2.71, 2.72, 2.74, 2.75, 2.76, 2.77]}, "next_atom_beyond_those_A": 3.47, "Voronoi_volume_A3": 17.0, "from_the_nearest_Ir_site_A": 0.14, "Bader_charge_e": 1.61}, "emptiest_Ir_site_before_it_was_emptied": {"height_A": 1.09, "neighbours_A": {"Ir": [2.72, 2.72, 2.72, 2.74, 2.74, 2.74, 2.77, 2.77, 2.78, 2.78]}, "next_atom_beyond_those_A": 3.46, "Voronoi_volume_A3": 16.6}, "nearest_atom_to_that_site_now_A": 2.66, "Nb_to_that_A": 2.67, "over_the_lowest_form_eV": {"r²SCAN": 0.84}}, {"form": "E", "Nb": {"height_A": 0.51, "neighbours_A": {"Ir": [2.46, 2.65, 2.66, 2.71, 2.72, 2.75, 2.75, 2.84, 3.12, 3.32]}, "next_atom_beyond_those_A": 3.83, "Voronoi_volume_A3": 17.9, "from_the_nearest_Ir_site_A": 0.11, "Bader_charge_e": 1.58}, "emptiest_Ir_site_before_it_was_emptied": {"height_A": 1.09, "neighbours_A": {"Ir": [2.72, 2.72, 2.72, 2.74, 2.74, 2.74, 2.77, 2.77, 2.78, 2.78]}, "next_atom_beyond_those_A": 3.46, "Voronoi_volume_A3": 16.6}, "nearest_atom_to_that_site_now_A": 2.68, "Nb_to_that_A": 2.75, "over_the_lowest_form_eV": {"r²SCAN": 0.94}}, {"form": "F", "Nb": {"height_A": 1.73, "neighbours_A": {"Ir": [2.47, 2.64, 2.65, 2.65, 2.69, 2.74, 2.75, 2.75, 3.13, 3.14]}, "next_atom_beyond_those_A": 3.65, "Voronoi_volume_A3": 16.5, "from_the_nearest_Ir_site_A": 0.1, "Bader_charge_e": 1.63}, "emptiest_Ir_site_before_it_was_emptied": {"height_A": 0.59, "neighbours_A": {"Ir": [2.5, 2.63, 2.63, 2.64, 2.66, 2.77, 2.77, 2.78, 2.78]}, "next_atom_beyond_those_A": 3.26, "Voronoi_volume_A3": 15.4}, "nearest_atom_to_that_site_now_A": 2.04, "Nb_to_that_A": 3.85, "host_atoms_well_off_their_sites": 2, "over_the_lowest_form_eV": {"r²SCAN": 1.37}}, {"form": "G", "Nb": {"height_A": 0.53, "neighbours_A": {"Ir": [2.47, 2.65, 2.68, 2.71, 2.71, 2.75, 2.75, 2.77, 2.8, 3.12, 3.26]}, "next_atom_beyond_those_A": 3.8, "Voronoi_volume_A3": 15.6, "from_the_nearest_Ir_site_A": 0.09, "Bader_charge_e": 1.58}, "emptiest_Ir_site_before_it_was_emptied": {"height_A": 0.59, "neighbours_A": {"Ir": [2.5, 2.63, 2.63, 2.64, 2.66, 2.77, 2.77, 2.78, 2.78]}, "next_atom_beyond_those_A": 3.26, "Voronoi_volume_A3": 15.4}, "nearest_atom_to_that_site_now_A": 1.86, "Nb_to_that_A": 3.87, "host_atoms_well_off_their_sites": 1, "over_the_lowest_form_eV": {"r²SCAN": 1.8}}], "lowest_form_over_the_lowest_state_of_Nb_here_eV": {"r²SCAN": 1.24, "PBEsol": 1.52, "RPBE": 1.21}, "main_hops": [{"hop": 1, "between_forms": ["B", "D"], "atoms_that_move_A": [["Nb", 2.75]], "Nb_at_the_top": {"height_A": 1.31, "neighbours_A": {"Ir": [2.39, 2.53, 2.61, 2.75, 2.8, 2.81, 2.9]}, "next_atom_beyond_those_A": 3.29, "Voronoi_volume_A3": 18.7, "Bader_charge_e": 1.6}, "top_over_its_two_ends_eV": {"r²SCAN": [1.36, 0.88]}, "top_over_the_lowest_form_eV": {"r²SCAN": 1.72}}, {"hop": 2, "between_forms": ["C", "E"], "atoms_that_move_A": [["Nb", 2.48]], "Nb_at_the_top": {"height_A": 0.1, "neighbours_A": {"Ir": [2.42, 2.58, 2.64, 2.72, 2.88, 2.89]}, "next_atom_beyond_those_A": 3.2, "Voronoi_volume_A3": 19.7, "Bader_charge_e": 1.6}, "top_over_its_two_ends_eV": {"r²SCAN": [1.14, 0.82]}, "top_over_the_lowest_form_eV": {"r²SCAN": 1.75}}, {"hop": 3, "between_forms": ["F", "D"], "atoms_that_move_A": [["Ir", 2.03], ["Ir", 0.94]], "Ir_at_the_top": {"height_A": 0.56, "neighbours_A": {"Ir": [2.5, 2.54, 2.58, 2.67, 2.73, 2.87, 3.04]}, "next_atom_beyond_those_A": 3.23, "Voronoi_volume_A3": 19.1, "Bader_charge_e": -0.03}, "top_over_its_two_ends_eV": {"r²SCAN": [0.48, 1.01]}, "top_over_the_lowest_form_eV": {"r²SCAN": 1.85}}, {"hop": 4, "between_forms": ["one that isn't listed", "one that isn't listed"], "atoms_that_move_A": [["Ir", 1.89]], "Ir_at_the_top": {"height_A": 0.53, "neighbours_A": {"Ir": [2.48, 2.55, 2.6, 2.69, 2.71, 3.05], "Nb": [2.89]}, "next_atom_beyond_those_A": 3.32, "Voronoi_volume_A3": 19.1, "Bader_charge_e": -0.12}, "top_over_the_lowest_form_eV": {"r²SCAN": 2.11}}, {"hop": 5, "between_forms": ["G", "E"], "atoms_that_move_A": [["Ir", 1.9]], "Ir_at_the_top": {"height_A": 0.14, "neighbours_A": {"Ir": [2.42, 2.53, 2.57, 2.71, 2.83, 2.98], "Nb": [3.03]}, "next_atom_beyond_those_A": 3.33, "Voronoi_volume_A3": 19.4, "Bader_charge_e": -0.08}, "top_over_its_two_ends_eV": {"r²SCAN": [0.37, 1.24]}, "top_over_the_lowest_form_eV": {"r²SCAN": 2.17}}], "lowest_route_along_[001]": {"hops_in_a_repeat": 8, "repeat_A": {"[001]": 3.85, "[1-30]": 0.0}, "highest_hop": 3, "migration_barrier_eV": {"r²SCAN": 1.85, "PBEsol": 1.9, "RPBE": 1.66}}, "lowest_route_along_[1-30]": {"hops_in_a_repeat": 14, "repeat_A": {"[001]": 0.0, "[1-30]": 6.08}, "highest_hop": 5, "migration_barrier_eV": {"r²SCAN": 2.17, "PBEsol": 2.17, "RPBE": 1.94}}}, {"defect": "Nb as an interstitial, or on a site beside an interstitial Ir atom", "searched": {"PET-MAD": {"starts": 136, "forms": 68, "paths": 1455}, "r²SCAN": {"forms": 12, "paths": 12, "further_tops_looked_at": 8}}, "forms": [{"form": "A", "Nb": {"height_A": 2.6, "neighbours_A": {"Ir": [2.74, 2.75, 2.77, 2.8, 2.8, 2.81, 2.81, 2.92, 2.94, 2.95, 3.03, 3.27, 3.28]}, "next_atom_beyond_those_A": 3.77, "Voronoi_volume_A3": 17.1, "from_the_nearest_Ir_site_A": 0.37, "Bader_charge_e": 1.67}, "Ir_atom_farthest_off_a_site": {"height_A": 1.19, "neighbours_A": {"Ir": [2.48, 2.54, 2.55, 2.61, 2.62, 2.71, 2.78, 2.79], "Nb": [2.81]}, "next_atom_beyond_those_A": 3.14, "Voronoi_volume_A3": 15.1, "from_the_nearest_Ir_site_A": 1.52}, "Nb_to_that_A": 2.81, "host_atoms_well_off_their_sites": 4, "over_the_lowest_form_eV": {"r²SCAN": 0.0}}, {"form": "B", "Nb": {"height_A": 0.46, "neighbours_A": {"Ir": [2.59, 2.6, 2.67, 2.75, 2.85, 2.92, 2.93, 2.97, 3.01, 3.01, 3.08, 3.08]}, "next_atom_beyond_those_A": 3.31, "Voronoi_volume_A3": 16.6, "from_the_nearest_Ir_site_A": 0.85, "Bader_charge_e": 1.63}, "Ir_atom_farthest_off_a_site": {"height_A": 0.27, "neighbours_A": {"Ir": [2.42, 2.55, 2.55, 2.57, 2.57, 2.6, 2.82, 2.82, 2.87], "Nb": [2.67]}, "next_atom_beyond_those_A": 3.45, "Voronoi_volume_A3": 14.0, "from_the_nearest_Ir_site_A": 1.66}, "Nb_to_that_A": 2.67, "host_atoms_well_off_their_sites": 2, "over_the_lowest_form_eV": {"r²SCAN": 0.31}}, {"form": "C", "Nb": {"height_A": 1.26, "neighbours_A": {"Ir": [2.52, 2.55, 2.58, 2.6, 2.67, 2.68, 2.87, 2.9, 2.9, 3.14]}, "next_atom_beyond_those_A": 3.52, "Voronoi_volume_A3": 15.7, "from_the_nearest_Ir_site_A": 1.51, "Bader_charge_e": 1.6}, "host_atoms_well_off_their_sites": 3, "over_the_lowest_form_eV": {"r²SCAN": 0.87}}, {"form": "D", "Nb": {"height_A": 1.7, "neighbours_A": {"Ir": [2.54, 2.6, 2.63, 2.7, 2.72, 2.73, 2.74, 2.77, 2.79, 2.81]}, "next_atom_beyond_those_A": 3.51, "Voronoi_volume_A3": 15.4, "from_the_nearest_Ir_site_A": 0.13, "Bader_charge_e": 1.63}, "Ir_atom_farthest_off_a_site": {"height_A": 0.69, "neighbours_A": {"Ir": [2.4, 2.46, 2.46, 2.54, 2.61, 2.62, 2.62, 2.88, 2.93, 2.96]}, "next_atom_beyond_those_A": 3.29, "Voronoi_volume_A3": 13.9, "from_the_nearest_Ir_site_A": 1.91}, "Nb_to_that_A": 4.33, "host_atoms_well_off_their_sites": 2, "over_the_lowest_form_eV": {"r²SCAN": 0.92}}, {"form": "E", "Nb": {"height_A": 1.21, "neighbours_A": {"Ir": [2.45, 2.46, 2.46, 2.53, 2.75, 2.75, 2.76, 2.86, 3.03, 3.04]}, "next_atom_beyond_those_A": 3.61, "Voronoi_volume_A3": 14.9, "from_the_nearest_Ir_site_A": 1.22, "Bader_charge_e": 1.57}, "Ir_atom_farthest_off_a_site": {"height_A": 0.2, "neighbours_A": {"Nb": [2.45], "Ir": [2.55, 2.55, 2.6, 2.61, 2.61, 2.62, 2.79, 2.79, 2.98]}, "next_atom_beyond_those_A": 3.55, "Voronoi_volume_A3": 14.3, "from_the_nearest_Ir_site_A": 1.51}, "Nb_to_that_A": 2.45, "host_atoms_well_off_their_sites": 1, "over_the_lowest_form_eV": {"r²SCAN": 1.14}}], "lowest_form_over_the_lowest_state_of_Nb_here_eV": {"r²SCAN": 1.29, "PBEsol": 1.38, "RPBE": 1.19}, "main_hops": [{"hop": 1, "between_forms": ["D", "C"], "atoms_that_move_A": [["Nb", 1.46], ["Ir", 1.45], ["Ir", 1.41], ["Ir", 1.32], ["Ir", 0.84]], "Nb_at_the_top": {"height_A": 1.62, "neighbours_A": {"Ir": [2.49, 2.55, 2.55, 2.59, 2.62, 2.63, 2.82, 2.84, 2.88, 3.15]}, "next_atom_beyond_those_A": 3.24, "Voronoi_volume_A3": 14.9, "Bader_charge_e": 1.62}, "top_over_its_two_ends_eV": {"r²SCAN": [0.37, 0.42]}, "top_over_the_lowest_form_eV": {"r²SCAN": 1.29}}, {"hop": 2, "between_forms": ["E", "one that isn't listed"], "atoms_that_move_A": [["Ir", 1.63], ["Ir", 1.52], ["Nb", 1.33]], "Nb_at_the_top": {"height_A": 1.29, "neighbours_A": {"Ir": [2.34, 2.51, 2.51, 2.53, 2.74, 2.75, 2.83, 2.83]}, "next_atom_beyond_those_A": 3.13, "Voronoi_volume_A3": 15.2, "Bader_charge_e": 1.6}, "top_over_the_lowest_form_eV": {"r²SCAN": 1.31}}, {"hop": 3, "between_forms": ["B", "E"], "atoms_that_move_A": [["Ir", 2.3], ["Nb", 2.09], ["Ir", 1.57], ["Ir", 0.97]], "Nb_at_the_top": {"height_A": 0.13, "neighbours_A": {"Ir": [2.48, 2.55, 2.55, 2.74, 2.78, 2.79, 2.84, 2.9, 2.94, 2.94]}, "next_atom_beyond_those_A": 3.4, "Voronoi_volume_A3": 16.1, "Bader_charge_e": 1.62}, "top_over_its_two_ends_eV": {"r²SCAN": [1.05, 0.21]}, "top_over_the_lowest_form_eV": {"r²SCAN": 1.35}}, {"hop": 4, "between_forms": ["E", "C"], "atoms_that_move_A": [["Ir", 1.3], ["Ir", 1.12]], "Ir_at_the_top": {"height_A": 0.55, "neighbours_A": {"Ir": [2.55, 2.62, 2.66, 2.69, 2.74, 2.75, 2.95, 3.06, 3.06, 3.08, 3.17, 3.22]}, "next_atom_beyond_those_A": 3.24, "Voronoi_volume_A3": 16.4, "Bader_charge_e": 0.04}, "top_over_its_two_ends_eV": {"r²SCAN": [0.24, 0.51]}, "top_over_the_lowest_form_eV": {"r²SCAN": 1.38}}], "lowest_route_along_[001]": {"hops_in_a_repeat": 6, "repeat_A": {"[001]": 3.84, "[1-30]": 0.0}, "highest_hop": 4, "migration_barrier_eV": {"r²SCAN": 1.38, "PBEsol": 1.39, "RPBE": 1.25}}, "lowest_route_along_[1-30]": {"hops_in_a_repeat": 12, "repeat_A": {"[001]": 0.0, "[1-30]": 6.08}, "highest_hop": 3, "migration_barrier_eV": {"r²SCAN": 1.35, "PBEsol": 1.45, "RPBE": 1.23}}}], "result": {"in the perfect crystal": {"carried_in_r²SCAN_by": "Nb in place of Ir, with one Ir vacancy", "activation_energy_eV": {"r²SCAN": 4.36, "PBEsol": 4.72, "RPBE": 4.1}}, "along [001]": {"carried_in_r²SCAN_by": "Nb as an interstitial, or on a site beside an interstitial Ir atom", "activation_energy_eV": {"r²SCAN": 2.67, "PBEsol": 2.77, "RPBE": 2.44}}, "along [1-30]": {"carried_in_r²SCAN_by": "Nb as an interstitial, or on a site beside an interstitial Ir atom", "activation_energy_eV": {"r²SCAN": 2.64, "PBEsol": 2.84, "RPBE": 2.42}}, "segregation_energy_eV_negative_if_bound": {"r²SCAN": -0.3, "PBEsol": -0.38, "RPBE": -0.27}, "easiest_top_over_the_lowest_state_in_the_perfect_crystal_eV": {"r²SCAN": 2.34, "PBEsol": 2.39, "RPBE": 2.15}, "easiest_direction_less_the_perfect_crystal_eV": {"r²SCAN": -1.72, "PBEsol": -1.95, "RPBE": -1.68}, "agreement": "The methods agree on the sign. In r²SCAN, PBEsol and RPBE the activation energy is lower along the boundary. They span 0.27 eV, or 14% of the largest.", "with_the_segregation_energy_counted": {"about": "That difference plus the segregation energy is the change in the activation energy of the flux of Nb, while it's dilute and in equilibrium with the perfect crystal. A strongly bound one soon fills its sites, and then gains less.", "easiest_direction_less_the_perfect_crystal_eV": {"r²SCAN": -2.01, "PBEsol": -2.33, "RPBE": -1.95}, "agreement": "The methods agree on the sign. In r²SCAN, PBEsol and RPBE that flux has a lower activation energy along the boundary. They span 0.38 eV, or 16% of the largest."}, "log10_rates": {"about": "The common logarithm of (kT/h) exp(−E/kT), per second, with that activation energy as E. The prefactor is assumed, and entropies and correlation are left out, so it may be off by a few powers of ten.", "at_100_C": {"easiest direction": {"r²SCAN": -22.8, "PBEsol": -24.5, "RPBE": -19.8, "spread": 4.7}, "perfect crystal": {"r²SCAN": -46.0, "PBEsol": -50.9, "RPBE": -42.5, "spread": 8.4}}, "at_400_C": {"easiest direction": {"r²SCAN": -6.6, "PBEsol": -7.6, "RPBE": -5.0, "spread": 2.6}, "perfect crystal": {"r²SCAN": -19.5, "PBEsol": -22.2, "RPBE": -17.5, "spread": 4.7}}}}, "structures": {"of": "Nb as an interstitial, or on a site beside an interstitial Ir atom, at the boundary, relaxed in r²SCAN", "cell_A": [[7.69, 6.0794, 0.0], [-7.69, 6.0794, 0.0], [0.0, 0.0, 27.5599]], "boundary_at_z_A": 13.78, "symbols": "Ir Ir Ir Ir Ir Ir Ir Ir Ir Ir Ir Ir Ir Ir Ir Ir Ir Ir Ir Ir Ir Ir Ir Ir Ir Ir Ir Ir Ir Ir Ir Ir Ir Ir Ir Ir Ir Ir Ir Ir Ir Ir Ir Ir Ir Ir Ir Ir Ir Ir Ir Ir Ir Ir Ir Ir Ir Ir Ir Ir Ir Ir Ir Ir Ir Ir Ir Ir Ir Ir Ir Ir Ir Ir Ir Ir Ir Ir Ir Ir Ir Ir Ir Ir Ir Ir Ir Ir Ir Ir Ir Ir Ir Ir Ir Ir Ir Ir Ir Ir Ir Ir Ir Ir Ir Ir Ir Ir Ir Ir Ir Ir Ir Ir Ir Ir Ir Ir Ir Ir Ir Ir Ir Ir Ir Ir Ir Ir Ir Ir Ir Ir Ir Ir Ir Ir Ir Ir Ir Ir Ir Ir Ir Ir Ir Ir Ir Ir Ir Ir Ir Ir Ir Ir Ir Ir Ir Ir Ir Ir Ir Ir Ir Ir Ir Ir Ir Ir Ir Ir Ir Ir Ir Ir Ir Ir Nb", "lowest_form_A": [[-0.96, 8.61, 0.59], [-2.88, 6.67, 1.09], [-0.96, 10.94, 1.81], [-0.96, 7.9, 25.75], [-2.88, 9.71, 26.47], [-0.96, 11.64, 26.97], [2.88, 2.53, 0.59], [0.96, 0.59, 1.09], [2.88, 4.87, 1.81], [2.88, 1.83, 25.75], [0.96, 3.63, 26.47], [2.88, 5.57, 26.97], [2.88, 8.61, 0.59], [0.96, 6.67, 1.09], [2.88, 10.94, 1.81], [2.88, 7.9, 25.75], [0.96, 9.71, 26.47], [2.88, 11.64, 26.97], [6.73, 8.61, 0.59], [4.81, 6.67, 1.09], [6.73, 10.94, 1.81], [6.73, 7.9, 25.75], [4.81, 9.71, 26.47], [6.73, 11.64, 26.97], [-2.88, 9.1, 2.3], [-0.96, 7.3, 2.9], [-2.88, 11.53, 3.53], [-0.96, 9.71, 4.16], [-2.89, 7.9, 4.73], [-0.96, 12.15, 5.34], [-2.88, 10.33, 5.95], [-0.97, 8.5, 6.55], [-2.89, 6.69, 7.14], [-0.95, 10.94, 7.78], [-2.88, 9.11, 8.37], [-0.98, 7.29, 8.95], [-2.84, 11.56, 9.54], [-0.97, 9.7, 10.18], [-2.92, 7.85, 10.83], [-0.98, 6.14, 11.3], [-2.85, 10.26, 11.92], [-0.97, 8.48, 12.64], [-2.76, 6.46, 13.18], [-2.82, 9.67, 14.38], [-0.97, 11.52, 14.92], [-2.87, 7.3, 15.57], [-0.95, 9.1, 16.13], [-2.89, 10.94, 16.75], [-0.96, 6.69, 17.36], [-2.86, 8.51, 18.0], [-0.96, 10.32, 18.56], [-2.87, 6.07, 19.18], [-0.96, 7.89, 19.79], [-2.88, 9.74, 20.41], [-0.96, 11.53, 20.97], [-2.89, 7.29, 21.6], [-0.96, 9.11, 22.22], [-2.88, 10.94, 22.82], [-0.96, 6.68, 23.4], [-2.88, 8.49, 24.03], [-0.96, 10.34, 24.66], [-2.88, 12.14, 25.26], [0.96, 3.02, 2.31], [2.88, 1.22, 2.9], [0.96, 5.45, 3.54], [2.88, 3.64, 4.18], [0.96, 1.82, 4.74], [2.89, 6.08, 5.34], [0.96, 4.26, 5.95], [2.87, 2.41, 6.59], [0.96, 0.61, 7.17], [2.89, 4.85, 7.75], [0.96, 3.03, 8.43], [2.84, 1.22, 9.06], [0.96, 5.44, 9.52], [2.9, 3.65, 10.14], [-0.4, 4.03, 12.59], [2.88, 0.0, 11.44], [2.31, 4.03, 12.59], [2.89, 1.8, 13.81], [0.96, 0.17, 13.24], [0.96, 3.57, 14.62], [2.87, 5.49, 14.9], [0.96, 1.18, 15.62], [2.94, 3.06, 16.18], [0.96, 4.87, 16.81], [2.89, 0.61, 17.36], [0.96, 2.44, 18.01], [2.88, 4.25, 18.59], [0.96, -0.0, 19.16], [2.89, 1.81, 19.78], [0.96, 3.65, 20.41], [2.88, 5.46, 21.0], [0.96, 1.21, 21.6], [2.88, 3.03, 22.22], [0.96, 4.86, 22.82], [2.88, 0.59, 23.38], [0.96, 2.41, 24.03], [2.89, 4.26, 24.66], [0.96, 6.06, 25.26], [0.96, 9.1, 2.3], [2.88, 7.3, 2.9], [0.96, 11.53, 3.52], [2.88, 9.71, 4.16], [0.96, 7.9, 4.74], [2.88, 12.15, 5.34], [0.96, 10.34, 5.95], [2.89, 8.5, 6.55], [0.96, 6.7, 7.16], [2.87, 10.94, 7.78], [0.96, 9.11, 8.37], [2.9, 7.28, 8.95], [0.96, 11.58, 9.61], [2.88, 9.7, 10.18], [0.96, 7.82, 10.8], [2.9, 6.14, 11.31], [0.96, 10.22, 11.88], [2.88, 8.48, 12.64], [0.96, 6.41, 13.12], [0.96, 9.61, 14.35], [2.89, 11.52, 14.92], [0.96, 7.28, 15.56], [2.87, 9.1, 16.13], [0.96, 10.9, 16.73], [2.88, 6.69, 17.36], [0.96, 8.5, 17.97], [2.88, 10.32, 18.56], [0.96, 6.08, 19.2], [2.88, 7.89, 19.79], [0.96, 9.73, 20.4], [2.88, 11.53, 20.97], [0.96, 7.3, 21.62], [2.88, 9.11, 22.22], [0.96, 10.94, 22.82], [2.88, 6.68, 23.4], [0.96, 8.49, 24.04], [2.88, 10.34, 24.66], [0.96, 12.14, 25.25], [4.81, 9.1, 2.3], [6.73, 7.3, 2.9], [4.8, 11.53, 3.53], [6.73, 9.72, 4.18], [4.81, 7.9, 4.73], [6.72, 12.16, 5.34], [4.8, 10.33, 5.95], [6.74, 8.48, 6.59], [4.81, 6.69, 7.14], [6.72, 10.93, 7.75], [4.8, 9.11, 8.38], [6.76, 7.3, 9.06], [4.76, 11.56, 9.54], [6.7, 9.73, 10.14], [4.83, 7.85, 10.83], [6.73, 6.08, 11.44], [4.76, 10.27, 11.92], [6.72, 7.88, 13.81], [4.68, 6.46, 13.18], [4.74, 9.67, 14.38], [6.73, 11.57, 14.9], [4.78, 7.3, 15.57], [6.66, 9.14, 16.18], [4.81, 10.94, 16.75], [6.72, 6.69, 17.36], [4.78, 8.51, 18.0], [6.72, 10.33, 18.59], [4.79, 6.07, 19.18], [6.72, 7.89, 19.78], [4.8, 9.74, 20.41], [6.73, 11.54, 21.0], [4.81, 7.29, 21.6], [6.73, 9.11, 22.22], [4.81, 10.94, 22.82], [6.73, 6.67, 23.38], [4.81, 8.49, 24.03], [6.73, 10.34, 24.66], [4.8, 12.14, 25.25], [0.95, 2.02, 11.18]], "top_of_the_easiest_route_A": [[-0.96, 8.61, 0.59], [-2.88, 6.67, 1.09], [-0.96, 10.94, 1.81], [-0.96, 7.9, 25.75], [-2.88, 9.71, 26.47], [-0.96, 11.64, 26.97], [2.88, 2.53, 0.59], [0.96, 0.59, 1.09], [2.88, 4.87, 1.81], [2.88, 1.83, 25.75], [0.96, 3.63, 26.47], [2.88, 5.57, 26.97], [2.88, 8.61, 0.59], [0.96, 6.67, 1.09], [2.88, 10.94, 1.81], [2.88, 7.9, 25.75], [0.96, 9.71, 26.47], [2.88, 11.64, 26.97], [6.73, 8.61, 0.59], [4.81, 6.67, 1.09], [6.73, 10.94, 1.81], [6.73, 7.9, 25.75], [4.81, 9.71, 26.47], [6.73, 11.64, 26.97], [-2.88, 9.1, 2.3], [-0.96, 7.3, 2.91], [-2.88, 11.53, 3.52], [-0.96, 9.72, 4.16], [-2.89, 7.9, 4.73], [-0.96, 12.15, 5.34], [-2.88, 10.33, 5.94], [-0.96, 8.49, 6.54], [-2.9, 6.7, 7.14], [-0.96, 10.94, 7.77], [-2.86, 9.11, 8.36], [-0.96, 7.28, 8.94], [-2.86, 11.56, 9.57], [-0.96, 9.71, 10.18], [-2.87, 7.87, 10.8], [-0.96, 6.16, 11.35], [-2.86, 10.3, 11.97], [-0.97, 8.47, 12.65], [-2.91, 6.59, 13.19], [-3.02, 9.49, 14.38], [-0.96, 10.93, 13.8], [-2.9, 7.24, 15.65], [-0.96, 9.15, 16.11], [-2.86, 10.93, 16.72], [-0.96, 6.69, 17.4], [-2.85, 8.51, 18.01], [-0.96, 10.33, 18.54], [-2.88, 6.08, 19.2], [-0.96, 7.9, 19.82], [-2.89, 9.73, 20.42], [-0.96, 11.52, 20.98], [-2.89, 7.3, 21.62], [-0.96, 9.11, 22.23], [-2.88, 10.94, 22.83], [-0.96, 6.67, 23.39], [-2.88, 8.49, 24.04], [-0.96, 10.34, 24.66], [-2.88, 12.14, 25.26], [0.96, 3.02, 2.31], [2.88, 1.22, 2.9], [0.96, 5.45, 3.52], [2.88, 3.64, 4.17], [0.96, 1.82, 4.74], [2.89, 6.07, 5.33], [0.97, 4.25, 5.96], [2.87, 2.42, 6.57], [0.96, 0.62, 7.15], [2.89, 4.85, 7.77], [0.93, 3.04, 8.4], [2.88, 1.22, 8.97], [0.95, 5.46, 9.54], [2.94, 3.63, 10.15], [0.95, 1.82, 10.84], [2.9, 0.02, 11.34], [1.23, 4.25, 11.94], [2.91, 2.41, 12.62], [1.2, 0.38, 13.21], [1.14, 3.57, 14.41], [2.9, 5.48, 15.0], [0.97, 1.2, 15.6], [2.89, 3.02, 16.22], [0.95, 4.83, 16.78], [2.89, 0.6, 17.4], [0.94, 2.42, 18.01], [2.9, 4.24, 18.58], [0.95, -0.01, 19.16], [2.88, 1.81, 19.79], [0.98, 3.66, 20.41], [2.89, 5.46, 20.99], [0.96, 1.21, 21.6], [2.89, 3.03, 22.23], [0.96, 4.86, 22.82], [2.88, 0.6, 23.4], [0.96, 2.41, 24.03], [2.89, 4.26, 24.66], [0.96, 6.06, 25.26], [0.96, 9.1, 2.3], [2.89, 7.3, 2.9], [0.96, 11.53, 3.52], [2.88, 9.71, 4.17], [0.96, 7.9, 4.73], [2.88, 12.15, 5.33], [0.96, 10.33, 5.95], [2.9, 8.5, 6.57], [0.98, 6.7, 7.14], [2.87, 10.93, 7.77], [0.93, 9.11, 8.36], [2.89, 7.3, 8.97], [0.94, 11.56, 9.57], [2.82, 9.71, 10.15], [0.94, 7.87, 10.8], [2.86, 6.1, 11.34], [0.93, 10.3, 11.97], [2.85, 8.49, 12.62], [0.98, 6.59, 13.19], [1.09, 9.49, 14.38], [2.86, 11.56, 15.0], [0.96, 7.24, 15.65], [2.87, 9.1, 16.22], [0.93, 10.93, 16.72], [2.87, 6.68, 17.4], [0.93, 8.51, 18.01], [2.87, 10.32, 18.58], [0.95, 6.08, 19.2], [2.88, 7.89, 19.79], [0.96, 9.73, 20.42], [2.88, 11.53, 20.99], [0.96, 7.3, 21.62], [2.88, 9.11, 22.23], [0.96, 10.94, 22.83], [2.88, 6.67, 23.4], [0.96, 8.49, 24.04], [2.88, 10.34, 24.66], [0.96, 12.14, 25.26], [4.81, 9.1, 2.3], [6.73, 7.3, 2.9], [4.8, 11.53, 3.52], [6.73, 9.72, 4.17], [4.81, 7.9, 4.74], [6.73, 12.15, 5.34], [4.8, 10.33, 5.96], [6.73, 8.5, 6.57], [4.81, 6.69, 7.15], [6.73, 10.94, 7.75], [4.83, 9.12, 8.4], [6.73, 7.29, 9.01], [4.82, 11.54, 9.55], [6.73, 9.73, 10.24], [4.81, 7.89, 10.84], [6.73, 6.14, 11.43], [4.53, 10.33, 11.94], [6.73, 10.14, 12.97], [4.57, 6.46, 13.2], [4.62, 9.65, 14.41], [6.72, 11.64, 14.98], [4.79, 7.28, 15.6], [6.72, 9.12, 16.14], [4.81, 10.91, 16.78], [6.73, 6.69, 17.31], [4.82, 8.5, 18.01], [6.72, 10.33, 18.6], [4.81, 6.07, 19.16], [6.73, 7.89, 19.8], [4.79, 9.74, 20.41], [6.73, 11.54, 20.99], [4.8, 7.29, 21.6], [6.73, 9.1, 22.21], [4.8, 10.94, 22.82], [6.73, 6.68, 23.38], [4.8, 8.49, 24.03], [6.73, 10.34, 24.65], [4.81, 12.14, 25.26], [-0.96, 1.67, 13.65]]}, "run_times": ["search for forms and paths on the learned potential PET-MAD, 23 runs (107 to 177 atoms): 2 to 2,290 s each on 8 vCPUs (AMD EPYC, Intel Xeon).", "search for forms and paths on the learned potential PET-MAD, 2 runs (175 to 177 atoms): 10,136 to 10,845 s each on 16 vCPUs (AMD EPYC).", "force constants on the learned potential PET-MAD, from which DFT's optimiser starts, 21 runs (175 to 177 atoms): 49 to 228 s each on 8 vCPUs (AMD EPYC, Intel Xeon).", "r²SCAN relaxations of forms, paths and saddles in the DFT code, 26 runs (175 to 177 atoms): 20 to 188 s each on one H100.", "r²SCAN single point, with a search for lower electronic states, in the DFT code, 28 runs (107 to 177 atoms): 43 to 84 s each on one H100.", "PBEsol stresses of the perfect crystal, for its lattice, in the DFT code (1 atoms): 5 s on 16 vCPUs (AMD EPYC).", "PBEsol single point, with a search for lower electronic states, in the DFT code, 8 runs (175 to 177 atoms): 28 to 42 s each on one H100.", "RPBE stresses of the perfect crystal, for its lattice, in the DFT code (1 atoms): 5 s on 16 vCPUs (AMD EPYC).", "RPBE single point, with a search for lower electronic states, in the DFT code, 8 runs (175 to 177 atoms): 28 to 37 s each on one H100.", "r²SCAN single point, with a search for lower electronic states, in the DFT code, 2 runs (108 to 176 atoms): 49 to 62 s each on one H200.", "PBEsol single point, with a search for lower electronic states, in the DFT code (176 atoms): 26 s on one H200.", "RPBE single point, with a search for lower electronic states, in the DFT code (176 atoms): 26 s on one H200.", "r²SCAN relaxations of forms, paths and saddles in the DFT code, 6 runs (107 to 108 atoms): 381 to 1,267 s each on 8 vCPUs (AMD EPYC 9755).", "PBEsol single point, with a search for lower electronic states, in the DFT code, 4 runs (107 to 108 atoms): 193 to 232 s each on 8 vCPUs (AMD EPYC, AMD EPYC 9755).", "RPBE single point, with a search for lower electronic states, in the DFT code, 4 runs (107 to 108 atoms): 254 to 329 s each on 8 vCPUs (AMD EPYC, AMD EPYC 9755)."]}